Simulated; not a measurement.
{"formula": "BiIrTe", "space_group": "P2_13", "property": "spin–orbit splittings at the band edges", "method": {"name": "r²SCAN with spin–orbit coupling", "program": "dft", "known_error": "In our tests on 11 semiconductors with no atom heavier than tellurium, r²SCAN's split-off energies were typically 5% under the measured ones (in Carrier and Wei, arXiv:cond-mat/0403409), while its gaps are usually too narrow, and its spin splittings have had only one test against measurement (Sakano et al., arXiv:1205.3005)."}, "notes": ["The bands, and so the gap, were made self-consistent with spin–orbit coupling, with no atom moved.", "Coordinates of k are in the reciprocal axes of the conventional cell.", "The remaining notes are on the crystal's structure and ground state.", "With spin–orbit coupling a gap in r²SCAN is usually too narrow, so it needn't be nearer the real one than the gap without."], "caution": "The crystal's structure or ground state is in some doubt; see the notes after the results.", "values": {"r²SCAN_gap_without_the_coupling_eV": 0.66, "r²SCAN_gap_with_the_coupling_eV": 0.55, "valence_top_at": "near k = (0.35, 0, 0.32)", "conduction_bottom_at": "near k = (0.48, 0.48, 0.48)", "valence_spin_splitting_meV": 230, "conduction_spin_splitting_meV": 24}, "structure": {"cell": {"a": 6.568}, "sites": [["Bi", "4a", 0.3688, 0.3688, 0.3688], ["Ir", "4a", 0.0067, 0.0067, 0.0067], ["Te", "4a", 0.6254, 0.6254, 0.6254]], "relaxed_in": "r²SCAN", "starting_structure": "a calculated one from the Alexandria database"}, "ground_state": {"method": "r²SCAN", "program": "dft", "energy_above_hull_meV_per_atom": 0, "magnetic_order": "none"}, "notes_on_the_results": {"notes": ["Without the coupling, neither edge is a threefold level that lies clear of the other bands, so no split-off energy is given.", "Spins at the valence edge: the band's two branches lie 229 meV apart. The edge is a valley away from the k-points at which time reversal makes them meet, so it has no linear coefficient.", "Spins at the conduction edge: the next level's spin isn't opposed to the edge's. The edge and the nearest level with an opposed spin lie 24 meV apart. The edge lies 0.034 Å⁻¹ from R, where time reversal makes them meet, and 14 meV lower than the band there. At R the level is fourfold, or nearly, so no one linear coefficient describes it.", "The remaining notes are on the crystal's structure and ground state.", "Without spin–orbit coupling, a narrow gap in r²SCAN of a compound of Sb, Te, Hg or Tl can be too wide as well as too narrow."]}, "run_times": {"this_property": ["r²SCAN+SOC single point with band energies (12 atoms, 54 k-points, with a search for the band edges over many further k-points): 54 s on 16 vCPUs (AMD EPYC)."]}}